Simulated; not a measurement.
{"material": "amorphous SiO₂/largely crystalline HfO₂ with an oxide layer of 75% Nd and 25% Mo", "family": "dipole layers between amorphous silica and largely crystalline hafnia", "design": {"dopant": "Nd", "codopant": "Mo", "share": 25}, "added_cations_1e14_per_cm2": {"Mo": 1.81, "Nd": 5.44}, "method": "Learned potentials made this structure. NEP89 quenched the two films, and PET-MAD relaxed them, and then, with every mass set to 25 u, melted the middle of the stack at 5000 K, held it at 3200 K for 4.5 ps, cooled it to 1400 K in 9 ps and then to 100 K, and relaxed it. r²SCAN in our DFT code at 500 eV (PAW, Γ point, dipole correction) then relaxed it for up to 12 steps, towards 0.12 eV/Å. Atoms tagged 0 stayed where the potentials put them, and those tagged 2 moved as one body. The undoped stacks' and crystalline oxides' values were calculated beforehand in our DFT code, with the same PAW files. A threshold shift is the vacuum step of a blank, which is the same stack with a layer of HfO₂, less this stack's. The learned potential is poor for open 4f shells, so it melted La in place of Nd, and only the DFT relaxation tells the two apart. There Nd is trivalent, with its 4f electrons held in the core, so their levels are left out of the gap.", "check_against_measurements": "This method missed its check: for six elements, differences between mean shifts were 0.32 V off, where 0.25 was allowed and predicting no change gives 0.44. That supports a large change's direction, and not its size. The other quantities are unchecked. No measured shift was compared for Mo. No measured shift was compared for Nd.", "limits": "There is no silicon channel, gate metal or fixed charge, and the layer was put at the interface by hand. The potentials have no explicit long-range electrostatics. PET-MAD's energies favour large dipoles more than r²SCAN's do, so it probably exaggerates differences between layers. The slab's free faces can set its gap. The melt's height is fixed by an assumed volume for each oxide, which the added thickness mostly repeats.", "note": "This is one small glass. Its step scatters from glass to glass by 0.6 to 1.2 V, depending on the layer, so only the mean of many is a prediction. A state's shares are as our DFT code divides it among the atoms, and another division would give other shares.", "caution": "Some of these results are doubtful; see the notes after them.", "zero_of_the_shifts": "The blank only adds HfO₂ to HfO₂, which should shift nothing, yet its vacuum step lies 0.26 ± 0.05 V from that of the stack with no layer, for an unknown cause. So the zero of these shifts is unsure by about that much, and those from the blank were mostly more negative than the measured ones.", "threshold_shift_of_all_cells_V": {"mean": -0.444, "standard_error": 0.076, "cells": 126, "mean_from_the_stack_with_no_layer": -0.181}, "r2SCAN": {"vacuum_step_hafnia_less_silica_eV": -1.033, "slab_gap_eV": 2.335, "highest_filled_state_shares": {"O": 0.95, "Si": 0.0, "Hf": 0.04, "Nd": 0.0, "Mo": 0.0}, "lowest_empty_state_shares": {"O": 0.38, "Si": 0.01, "Hf": 0.0, "Nd": 0.03, "Mo": 0.57}, "threshold_shift_V": -0.966, "largest_force_left_eV_per_angstrom": 0.353, "dopants": {"Mo": {"effective_coordination_number": 4.15, "oxygen_bond_angstrom": 1.8, "share_of_its_oxygens_on_Si": 0.22, "share_of_its_oxygens_on_Hf": 0.11}, "Nd": {"effective_coordination_number": 5.07, "oxygen_bond_angstrom": 2.345, "share_of_its_oxygens_on_Si": 0.31, "share_of_its_oxygens_on_Hf": 0.58}}, "Si_O_Si_bridges": 43, "oxygens_on_one_Si": 10, "O_O_bonds": 0}, "HSE06_on_that_structure": {"vacuum_step_hafnia_less_silica_eV": -1.146, "slab_gap_eV": 3.456}, "structure_from_the_learned_potentials": {"cell_angstrom": [10.5, 10.5, 30.0], "elements": "O O O O Si O O Si O O O Si O O Si O O Si O O O O O O O O O O Si O Si O Si O O Si O Si O O O O Si O Si O O Si O O Si Si Si O O Si O O O O O Si Si O Si Si O Si Si Si O O O O O O O O O O O Hf Hf O Hf Hf O O O O O O O O O O O O O Hf O Hf O Hf O O O Hf O O O O Hf O O O O O Hf O Hf O Hf Hf Hf Hf Hf Hf Hf Hf O O O Hf Hf O O Hf O O O Hf O Hf Nd O O O Nd O O O O O O O O Nd O O Nd Nd Nd O Mo Mo O", "tags": "10111101010011110011001101001001100010001001010101010111000000010100100111211111222121211122212122222212121112221111221211211111212212222222111211111111111111111111111", "positions_angstrom": [[1.466, 1.785, 10.161], [8.316, 8.392, 5.55], [0.382, 4.002, 16.2], [2.53, 1.48, 12.798], [2.006, 2.435, 11.583], [9.234, 1.771, 11.777], [6.318, 6.711, 5.371], [1.963, 7.678, 16.048], [1.421, 1.264, 5.625], [6.208, 10.168, 10.577], [6.534, 1.057, 6.05], [5.37, 5.598, 6.063], [3.717, 10.066, 10.161], [4.373, 4.855, 9.449], [8.761, 7.621, 10.893], [0.376, 10.249, 12.359], [9.181, 1.003, 5.692], [1.27, 0.757, 8.922], [7.412, 7.765, 11.854], [8.374, 10.367, 13.339], [0.269, 9.429, 5.826], [5.67, 9.144, 5.858], [8.802, 4.309, 12.566], [3.361, 7.422, 9.323], [2.613, 5.385, 7.666], [5.777, 3.975, 11.473], [7.86, 4.992, 8.228], [8.038, 2.604, 7.408], [4.605, 3.586, 10.459], [3.978, 0.631, 5.826], [2.709, 4.539, 6.282], [8.924, 6.243, 10.103], [3.541, 8.487, 10.532], [3.137, 3.019, 6.579], [5.168, 0.045, 8.124], [8.206, 8.943, 8.45], [0.927, 9.834, 9.734], [0.126, 0.5, 6.209], [1.202, 4.577, 5.69], [2.591, 0.856, 7.995], [3.195, 3.459, 11.232], [9.595, 8.329, 7.872], [6.825, 8.054, 6.133], [4.849, 8.067, 11.405], [2.78, 1.459, 6.494], [4.919, 2.035, 9.866], [8.992, 4.563, 5.888], [9.69, 3.341, 11.652], [10.44, 6.802, 5.898], [4.702, 8.707, 18.848], [10.389, 5.257, 6.37], [0.77, 9.184, 11.216], [3.793, 6.082, 8.507], [10.234, 7.957, 11.458], [9.548, 3.727, 10.065], [6.222, 8.941, 11.693], [3.939, 5.173, 5.394], [8.042, 10.459, 7.885], [7.034, 8.044, 7.762], [0.086, 0.824, 7.821], [4.993, 6.322, 7.464], [9.786, 8.22, 6.256], [7.77, 4.099, 6.878], [8.389, 8.926, 10.008], [9.235, 4.966, 9.097], [5.038, 0.424, 9.678], [6.305, 4.276, 6.22], [5.329, 0.082, 6.5], [9.723, 0.759, 12.96], [7.97, 1.132, 6.773], [10.423, 5.112, 8.005], [2.264, 8.551, 11.56], [7.294, 7.089, 16.429], [7.079, 1.378, 18.74], [5.787, 7.096, 24.574], [9.824, 6.91, 20.931], [4.61, 3.461, 20.89], [1.007, 8.862, 16.64], [4.846, 0.064, 20.925], [0.925, 3.959, 18.898], [8.55, 1.844, 22.812], [1.83, 8.841, 24.201], [4.416, 0.093, 23.101], [0.906, 6.547, 18.783], [9.663, 3.594, 23.101], [0.509, 2.13, 20.513], [5.828, 5.339, 22.618], [2.908, 0.439, 16.379], [3.259, 5.314, 19.515], [7.007, 6.727, 20.407], [8.229, 7.09, 24.627], [2.977, 0.092, 24.625], [3.301, 5.343, 22.813], [9.875, 3.912, 20.999], [0.536, 7.094, 24.573], [1.927, 1.42, 19.273], [5.787, 3.592, 24.576], [0.579, 8.84, 22.616], [2.977, 3.592, 24.629], [1.829, 5.342, 24.201], [8.228, 0.092, 24.625], [7.082, 8.841, 24.202], [2.757, 8.165, 14.751], [1.83, 1.84, 24.201], [1.982, 7.191, 20.967], [0.578, 5.343, 22.614], [7.333, 0.062, 21.025], [0.535, 8.604, 20.501], [2.05, 9.179, 19.294], [3.3, 1.843, 22.812], [8.552, 8.841, 22.812], [8.549, 5.343, 22.811], [8.455, 5.333, 20.277], [7.681, 0.654, 15.918], [2.022, 3.475, 21.015], [10.193, 0.064, 20.98], [8.228, 3.594, 24.628], [5.828, 1.834, 22.619], [3.158, 7.47, 19.249], [0.577, 1.833, 22.617], [8.529, 0.098, 19.49], [7.208, 9.191, 18.79], [7.08, 1.84, 24.203], [6.021, 8.817, 20.443], [1.51, 0.031, 17.698], [1.22, 5.307, 20.571], [3.119, 3.119, 19.21], [5.952, 1.773, 20.452], [4.415, 3.593, 23.105], [5.41, 5.314, 20.357], [2.977, 7.092, 24.626], [5.828, 8.84, 22.618], [9.522, 1.865, 19.238], [9.666, 0.093, 23.1], [7.08, 5.342, 24.203], [3.3, 8.842, 22.811], [0.537, 3.594, 24.57], [4.415, 7.094, 23.102], [5.788, 0.093, 24.574], [0.536, 0.092, 24.573], [4.594, 7.175, 20.902], [1.61, 5.112, 17.347], [7.016, 3.95, 20.342], [9.666, 7.093, 23.099], [6.76, 4.541, 13.302], [6.672, 2.131, 13.759], [5.918, 9.635, 13.123], [2.986, 3.669, 17.218], [1.616, 2.347, 15.247], [2.965, 6.999, 17.19], [4.626, 1.851, 18.869], [5.251, 5.642, 15.268], [0.769, 3.373, 12.104], [10.28, 1.52, 14.223], [5.633, 5.395, 18.241], [8.795, 5.347, 18.355], [9.938, 9.197, 18.84], [9.162, 2.992, 17.306], [0.85, 6.492, 15.916], [0.29, 1.298, 16.892], [3.462, 9.974, 13.797], [5.424, 0.068, 17.564], [9.534, 7.438, 17.407], [7.379, 4.248, 15.994], [6.908, 0.527, 14.361], [6.37, 5.598, 16.597], [5.287, 0.154, 15.172]]}, "structure_after_r2SCAN": {"cell_angstrom": [10.5, 10.5, 30.0], "elements": "O O O O Si O O Si O O O Si O O Si O O Si O O O O O O O O O O Si O Si O Si O O Si O Si O O O O Si O Si O O Si O O Si Si Si O O Si O O O O O Si Si O Si Si O Si Si Si O O O O O O O O O O O Hf Hf O Hf Hf O O O O O O O O O O O O O Hf O Hf O Hf O O O Hf O O O O Hf O O O O O Hf O Hf O Hf Hf Hf Hf Hf Hf Hf Hf O O O Hf Hf O O Hf O O O Hf O Hf Nd O O O Nd O O O O O O O O Nd O O Nd Nd Nd O Mo Mo O", "tags": "10111101010011110011001101001001100010001001010101010111000000010100100111211111222121211122212122222212121112221111221211211111212212222222111211111111111111111111111", "positions_angstrom": [[1.364, 1.801, 10.138], [8.316, 8.392, 5.55], [-0.031, 4.346, 15.67], [2.438, 1.613, 12.756], [1.89, 2.506, 11.516], [9.106, 1.745, 11.596], [6.318, 6.711, 5.371], [1.364, 8.034, 15.677], [1.421, 1.264, 5.625], [6.189, 10.198, 10.598], [6.534, 1.057, 6.05], [5.37, 5.598, 6.063], [3.703, 10.074, 10.157], [4.409, 4.875, 9.448], [8.748, 7.612, 10.894], [0.313, 10.287, 12.214], [9.181, 1.003, 5.692], [1.27, 0.757, 8.922], [7.4, 7.764, 11.845], [8.234, 10.243, 13.051], [0.269, 9.429, 5.826], [5.67, 9.144, 5.858], [8.687, 4.289, 12.495], [3.317, 7.43, 9.278], [2.613, 5.385, 7.666], [5.587, 3.853, 11.59], [7.86, 4.992, 8.228], [8.038, 2.604, 7.408], [4.512, 3.587, 10.456], [3.978, 0.631, 5.826], [2.709, 4.539, 6.282], [8.919, 6.241, 10.091], [3.534, 8.484, 10.496], [3.137, 3.019, 6.579], [5.168, 0.045, 8.124], [8.206, 8.943, 8.45], [0.962, 9.807, 9.679], [0.126, 0.5, 6.209], [1.202, 4.577, 5.69], [2.591, 0.856, 7.995], [3.018, 3.548, 11.076], [9.595, 8.329, 7.872], [6.825, 8.054, 6.133], [4.876, 8.024, 11.278], [2.78, 1.459, 6.494], [4.83, 2.039, 9.851], [8.992, 4.563, 5.888], [9.563, 3.312, 11.601], [10.44, 6.802, 5.898], [3.936, 9.093, 18.454], [10.389, 5.257, 6.37], [0.772, 9.161, 11.164], [3.793, 6.082, 8.507], [10.239, 7.938, 11.419], [9.541, 3.71, 10.02], [6.2, 8.919, 11.671], [3.939, 5.173, 5.394], [8.042, 10.459, 7.885], [7.034, 8.044, 7.762], [0.086, 0.824, 7.821], [4.993, 6.322, 7.464], [9.786, 8.22, 6.256], [7.77, 4.099, 6.878], [8.381, 8.924, 10.005], [9.235, 4.966, 9.097], [5.021, 0.434, 9.68], [6.305, 4.276, 6.22], [5.329, 0.082, 6.5], [9.556, 0.696, 12.762], [7.97, 1.132, 6.773], [10.423, 5.112, 8.005], [2.269, 8.564, 11.532], [6.851, 7.29, 16.051], [6.461, 1.7, 18.333], [5.112, 7.39, 24.178], [9.162, 7.142, 20.542], [3.936, 3.765, 20.495], [0.459, 9.236, 16.322], [4.17, 0.383, 20.541], [0.266, 4.267, 18.403], [7.875, 2.139, 22.416], [1.155, 9.136, 23.805], [3.741, 0.387, 22.705], [0.256, 6.831, 18.353], [8.988, 3.889, 22.705], [-0.134, 2.38, 20.135], [5.153, 5.634, 22.222], [2.583, 0.687, 15.973], [2.609, 5.616, 19.073], [6.325, 7.004, 20.037], [7.554, 7.385, 24.231], [2.302, 0.386, 24.229], [2.626, 5.637, 22.417], [9.21, 4.193, 20.564], [-0.139, 7.389, 24.177], [1.35, 1.707, 18.964], [5.112, 3.886, 24.18], [-0.096, 9.135, 22.22], [2.303, 3.886, 24.233], [1.154, 5.636, 23.805], [7.554, 0.386, 24.229], [6.407, 9.136, 23.806], [2.222, 8.491, 14.43], [1.155, 2.134, 23.805], [1.287, 7.465, 20.569], [-0.097, 5.637, 22.218], [6.678, 0.429, 20.643], [-0.18, 8.885, 20.114], [1.316, 9.476, 18.929], [2.625, 2.138, 22.416], [7.877, 9.136, 22.416], [7.874, 5.638, 22.415], [7.77, 5.64, 19.879], [7.587, -0.094, 15.812], [1.336, 3.79, 20.582], [9.52, 0.348, 20.587], [7.553, 3.888, 24.232], [5.153, 2.128, 22.223], [2.465, 7.784, 18.873], [-0.098, 2.128, 22.221], [7.856, 0.376, 19.094], [6.431, 9.526, 18.451], [6.405, 2.135, 23.807], [5.27, 9.164, 20.062], [1.156, 0.375, 17.317], [0.515, 5.604, 20.158], [2.506, 3.412, 18.834], [5.339, 2.11, 20.056], [3.74, 3.888, 22.709], [4.741, 5.622, 19.974], [2.303, 7.386, 24.23], [5.153, 9.134, 22.222], [8.954, 2.069, 18.803], [8.991, 0.388, 22.704], [6.406, 5.636, 23.807], [2.625, 9.137, 22.415], [-0.138, 3.888, 24.174], [3.74, 7.388, 22.706], [5.113, 0.388, 24.178], [-0.138, 0.387, 24.177], [3.906, 7.487, 20.49], [1.096, 5.437, 16.912], [6.349, 4.231, 19.997], [8.991, 7.387, 22.703], [6.701, 4.313, 13.38], [7.061, 2.062, 14.008], [5.786, 9.562, 13.11], [2.425, 3.927, 16.824], [1.251, 2.634, 14.889], [2.345, 7.296, 16.807], [4.002, 2.14, 18.491], [5.021, 5.636, 14.951], [0.634, 3.363, 12.121], [10.038, 1.472, 14.036], [5.08, 5.645, 17.873], [8.087, 5.668, 17.936], [9.119, 9.328, 18.542], [8.901, 3.408, 17.01], [0.225, 6.879, 15.528], [-0.003, 1.694, 16.582], [3.316, 10.199, 13.694], [4.877, 0.38, 17.232], [9.0, 7.756, 16.955], [7.058, 4.325, 15.814], [6.884, 0.341, 14.288], [6.051, 5.749, 16.351], [5.13, 0.463, 14.924]]}, "notes_on_the_results": {"known_limit": "Where our DFT code holds a lanthanide's 4f shell in the core, it uses pslibrary's PAW files with an added f projector. That projector was set by agreement with VASP, so a repeat in VASP isn't wholly independent. "}, "run_times": ["melt and quench of 2 cells with the learned potential PET-MAD, 64 runs (167 atoms): 3,159 to 6,174 s each on 4 vCPUs (AMD EPYC).", "r²SCAN relaxation in our DFT code, 128 runs (167 atoms): 173 to 892 s each on 16 vCPUs (AMD EPYC, Intel Xeon).", "HSE06 single point in our DFT code, 4 runs (167 atoms): 528 to 905 s each on 16 vCPUs (AMD EPYC)."]}